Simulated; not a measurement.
{"material": "amorphous Ta₅₉Nb₂₂Zr₁₀Ga₉ oxide", "nominal_atomic_percent": {"Ga": 2.68, "Nb": 6.55, "O": 70.24, "Ta": 17.56, "Zr": 2.98}, "how_its_cells_were_made": "The learned potential PET-MAD-S 1.6 cooled 6 melts of about 100 atoms (starting temperature 3900 to 4400 K) at 85 to 98 K/ps, with its pressure corrected to DFT's, to 45% of their starting temperature, and then to 300 K in a few ps. VASP, in r²SCAN+rVV10 without spin, then relaxed each glass's atoms and volume at 0 K. Springs kept the hot anions from pairing. So fast a quench leaves more disorder than a real glass has, and the composition may really crystallise or unmix.", "cell": "Number 6 of 6. One cell's values scatter about the glass's.", "atoms_in_the_cell": {"Ga": 3, "Nb": 7, "O": 73, "Ta": 18, "Zr": 3}, "structure": {"method": "A learned potential's quench, last relaxed in r²SCAN+rVV10 by our DFT code.", "cubic_cell_side_angstrom": 11.183, "positions_angstrom": {"Ga": [[6.59, 9.16, 2.07], [6.09, 1.32, 2.1], [1.45, 1.96, 1.92]], "Nb": [[2.89, 10.98, 5.36], [5.18, 5.11, 9.42], [7.14, 10.52, 9.2], [1.84, 4.79, 8.09], [9.6, 4.05, 6.79], [7.58, 7.34, 10.8], [3.99, 2.03, 11.03]], "O": [[4.54, 4.29, 2.67], [2.91, 3.37, 7.5], [0.01, 7.92, 0.77], [5.76, 5.01, 7.68], [9.34, 6.57, 3.91], [8.83, 6.64, 1.0], [9.43, 9.87, 2.33], [1.49, 10.1, 8.7], [10.02, 3.68, 4.92], [3.58, 8.35, 8.45], [1.29, 0.26, 5.01], [7.28, 8.96, 0.38], [8.49, 4.35, 2.5], [7.22, 7.13, 6.78], [10.67, 10.39, 10.74], [0.64, 6.1, 9.46], [0.45, 4.18, 6.63], [1.98, 8.88, 1.92], [4.45, 3.26, 9.61], [5.32, 10.24, 9.13], [7.27, 0.3, 10.8], [9.01, 10.36, 4.77], [5.86, 2.49, 0.58], [5.35, 4.02, 5.34], [9.02, 2.38, 10.81], [10.33, 1.16, 2.69], [9.85, 3.59, 8.59], [7.73, 4.46, 5.95], [3.08, 6.71, 2.6], [4.47, 0.6, 1.24], [5.97, 1.78, 6.55], [9.49, 8.23, 5.97], [6.47, 5.99, 3.99], [7.74, 8.64, 9.09], [6.05, 6.74, 9.9], [6.3, 1.54, 8.9], [4.49, 6.74, 5.9], [10.25, 4.45, 0.09], [5.79, 2.17, 3.74], [8.53, 2.29, 6.8], [8.1, 1.31, 4.71], [7.3, 10.49, 7.1], [2.49, 4.11, 4.79], [9.56, 5.88, 7.25], [0.02, 8.46, 3.39], [0.7, 6.04, 3.92], [6.85, 10.87, 2.65], [10.51, 11.04, 6.86], [6.85, 4.16, 10.01], [0.47, 3.37, 2.87], [2.89, 2.04, 3.08], [3.68, 1.69, 5.59], [9.15, 6.75, 9.71], [6.4, 6.52, 1.4], [8.0, 1.78, 2.02], [0.96, 5.74, 1.16], [2.69, 9.02, 5.84], [1.62, 6.43, 6.87], [4.19, 5.43, 0.11], [3.43, 5.73, 8.58], [3.24, 9.86, 10.99], [8.91, 0.22, 8.67], [2.66, 2.83, 0.67], [0.15, 2.13, 0.56], [7.69, 8.22, 3.21], [3.55, 11.16, 7.33], [1.64, 0.11, 1.65], [3.38, 0.97, 9.6], [0.21, 1.27, 9.02], [4.81, 8.83, 1.9], [3.69, 10.61, 3.66], [10.26, 8.78, 8.38], [1.32, 3.7, 9.57]], "Ta": [[3.08, 7.54, 6.85], [9.45, 8.51, 4.09], [3.94, 3.03, 4.17], [10.94, 2.76, 9.97], [0.63, 4.3, 4.52], [6.18, 5.83, 5.91], [7.95, 6.1, 2.73], [3.35, 10.11, 9.17], [8.76, 0.33, 6.55], [7.18, 2.31, 10.34], [10.76, 6.23, 10.91], [1.22, 7.1, 2.37], [6.92, 2.73, 5.39], [8.73, 0.31, 3.13], [4.59, 5.89, 1.8], [8.93, 7.61, 7.69], [10.84, 10.56, 8.82], [3.42, 10.14, 1.8]], "Zr": [[0.09, 9.92, 1.36], [9.7, 2.93, 1.64], [4.25, 1.86, 7.71]]}}, "density": {"method": "The volume that VASP's r²SCAN+rVV10 gave after the learned potential's quench.", "known_error": "It was 4% from the measured density (root mean square) in 45 oxide glasses and dense films.", "g_per_cm3": 6.6}, "thermal_conductivity": {"method": "Calculated by the harmonic theory of Allen and Feldman, in r²SCAN+rVV10 without spin, by our plane-wave PAW DFT code. That relaxed the cell's atoms again at its volume, to 0.003 eV/Å, and found its force constants by perturbation theory, at 500 eV and Γ. They were interpolated to 4×4×4 wavevectors, with the long-ranged forces of the Born charges. A mode's diffusivity sums its couplings to the others by the heat flux, and we gave that sum's delta function a Gaussian's standard deviation of 1.1 meV, which is four spacings of the lower half of the modes. The modes have Bose–Einstein statistics, and the structure is frozen at every temperature. Anharmonicity, the long free paths of sound waves, any electrons' heat and a film's interfaces are left out.", "known_error": "It usually reads low, and it failed its check on films. For about 55 bulk oxide glasses at room temperature, it gave a median 0.8 of the measured value, and 0.65 to 1.1 for eight in ten. About a quarter of those were measured as diffusivities, which we multiplied by our own heat capacities. For 19 oxide and nitride films the median was 0.8 too, but that range was 0.5 to 1.6, and it predicted the changes between one laboratory's films no better than assuming none. In–Zn and In–Ga–Zn oxides read 0.45 to 0.75, and no oxide of Hf or Zr could be checked. Other temperatures are nearly unchecked, and the cold values can be much lower still, as Si₃N₄'s was at 100 K.", "cautions": ["Some of these results are doubtful; see the notes after them."], "at_300_k_w_per_m_k": 0.791, "along_x_y_and_z_at_300_k_w_per_m_k": [0.784, 0.805, 0.785], "by_temperature_w_per_m_k": {"100 K": 0.416, "150 K": 0.561, "200 K": 0.663, "250 K": 0.737, "300 K": 0.791, "400 K": 0.862, "500 K": 0.904, "600 K": 0.929}, "notes_on_the_results": {"cautions": ["In this cell, some interpolated modes away from Γ are imaginary, and are left out."]}}, "dielectric_response": {"method": "Perturbation theory in r²SCAN+rVV10 by our DFT code, on a shifted 2×2×2 mesh, with the ions' part from the harmonic modes at Γ. One soft mode can dominate that part in a cell.", "known_error": "These weren't themselves checked against measurements. In 356 oxide cells both constants were a median 2% above those of a method in VASP, whose static constant erred by about 25% against measured oxides. That one was 1.6 to 1.8 times too high for five of nine films with much La or Zr, and only 0.4 to 0.6 of the four highest measured constants, those of Nb₂O₅, SrTa₂O₆, LaLuO₃ and a bismuth borate.", "electronic_dielectric_constant": 4.42, "static_dielectric_constant": 23.2, "mean_born_charges_e": {"Ga": 3.58, "Nb": 6.02, "O": -2.49, "Ta": 6.26, "Zr": 5.38}}, "run_times": ["r²SCAN+rVV10 relaxation, perturbation theory with a field and Allen–Feldman sums in our DFT code (104 atoms): 689 s on 16 vCPUs (AMD EPYC)."]}